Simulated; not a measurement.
{"material": "amorphous SiO₂/largely crystalline HfO₂ with an oxide layer of 75% Ta and 25% Pr", "family": "dipole layers between amorphous silica and largely crystalline hafnia", "design": {"dopant": "Pr", "codopant": "Ta", "share": 75}, "added_cations_1e14_per_cm2": {"Pr": 1.81, "Ta": 5.44}, "method": "Learned potentials made this structure. NEP89 quenched the two films, and PET-MAD relaxed them, and then, with every mass set to 25 u, melted the middle of the stack at 5000 K, held it at 3200 K for 4.5 ps, cooled it to 1400 K in 9 ps and then to 100 K, and relaxed it. r²SCAN in our DFT code at 500 eV (PAW, Γ point, dipole correction) then relaxed it for up to 12 steps, towards 0.12 eV/Å. Atoms tagged 0 stayed where the potentials put them, and those tagged 2 moved as one body. The undoped stacks' and crystalline oxides' values were calculated beforehand in our DFT code, with the same PAW files. A threshold shift is the vacuum step of a blank, which is the same stack with a layer of HfO₂, less this stack's. The learned potential is poor for open 4f shells, so it melted La in place of Pr, and only the DFT relaxation tells the two apart. There Pr is trivalent, with its 4f electrons held in the core, so their levels are left out of the gap.", "check_against_measurements": {"summary": "This method missed its check against measured shifts twice. At first, against the stack with no layer, only three of La, Al, Y, Mg and Sc had the right sign, where four were asked. The blank was brought in after that, and Ti, Ta, Sr and three lanthanides were tried, the last with Y standing in for them in the melt. Differences between layers were then 0.32 V off (root mean square), where 0.25 was allowed and predicting no change gives 0.44. Against the blank, ten of the 11 shifts were too negative, and two of the three measured as positive weren't reproduced. The most negative shift was about twice the largest reported for it, and for the four new elements with negative measured shifts, differences were no better than predicting none. So the check supports a large change's direction, and not its size. Most measured doses are unknown, and two values are inferred from abstracts. The other elements, and the gap, thickness and energy, are unchecked.", "properties": {"threshold shift": {"bar": "missed, with differences between layers 0.32 V off, where 0.25 was allowed and predicting no change gives 0.44, and two of three measured positive shifts not reproduced", "least_change_taken_as_resolved": "0.75 V"}}}, "limits": "There is no silicon channel, gate metal or fixed charge, and the layer was put at the interface by hand. The potentials have no explicit long-range electrostatics. PET-MAD's energies favour large dipoles more than r²SCAN's do, so it probably exaggerates differences between layers. The slab's free faces can set its gap. The melt's height is fixed by an assumed volume for each oxide, which the added thickness mostly repeats.", "caution": "Some of these results are doubtful; see the notes after them.", "zero_of_the_shifts": "The blank only adds HfO₂ to HfO₂, which should shift nothing, yet its vacuum step lies 0.26 ± 0.05 V from that of the stack with no layer, for an unknown cause. So the zero of these shifts is unsure by about that much, and those from the blank were mostly more negative than the measured ones. This layer's mean shift is negative from the blank and positive from the stack with no layer, so the calculation doesn't show which way it moves a threshold.", "cells": 127, "threshold_shift_V": {"mean": -0.26, "standard_error": 0.074}, "added_thickness_angstrom": {"mean": 3.179, "standard_error": 0.021}, "slab_gap_r2SCAN_plus_HSE06_opening_eV": {"mean": 4.821, "standard_error": 0.049}, "energy_per_cation_from_crystalline_oxide_eV": {"mean": -0.07, "standard_error": 0.033}, "single_cells_shifts_V": [0.2, 0.18, 0.51, -1.25, -0.12, 1.32, -1.27, -0.62, -0.66, -0.55, -1.25, 1.7, -1.95, 0.1, 0.99, -1.37, -0.56, -1.42, -0.78, -0.62, -0.03, -0.21, -0.3, -0.31, 0.43, -0.41, -1.72, -0.5, 0.55, -1.14, -1.56, -0.66, 0.42, 1.24, -0.55, -1.02, 0.44, -0.13, -0.28, -0.53, 0.63, 0.02, -0.38, -0.76, 2.54, -0.51, 0.7, -2.94, -0.85, -0.41, -1.11, -0.76, 0.22, -0.78, 1.21, -0.85, -0.57, -1.24, -0.25, -0.84, -0.38, -0.99, -0.18, -0.39, -0.82, 0.48, -0.05, -0.38, 0.12, -0.92, 0.31, 0.59, -0.46, -0.21, -1.16, -0.77, -0.9, -0.81, -0.49, -0.13, 0.61, 0.01, -0.53, 0.04, 0.53, -0.15, 0.7, -1.21, -1.58, -0.85, -1.12, 0.84, 0.34, -0.56, -0.39, -1.26, -0.29, -0.63, -2.38, -1.31, -0.14, 2.23, 1.52, 0.66, 0.48, 0.1, -0.91, -0.13, -0.36, -0.51, 0.62, 0.24, 0.47, 0.2, -0.17, -0.04, 0.86, -0.23, -0.62, -0.24, 0.09, 0.37, 0.07, 0.14, -0.81, 0.88, -0.37], "report": "Means over 127 cells, each ± its standard error. Of its oxygens, 34% also bind Si and 46% Hf. Its depths have a standard deviation of 2.0 Å.\nTa: effective coordination number 4.9, with Ta–O bonds of 1.93 Å. Of its oxygens, 24% also bind Si and 54% Hf. Its depths have a standard deviation of 1.7 Å.\nAgainst the stack with no layer, Si–O–Si bridges change by −0.7 ± 0.2 a cell, and oxygens on just one Si by +1.5 ± 0.4. Against the blank, whose HfO₂ itself opens about two bridges, they change by +1.4 ± 0.2 and −2.6 ± 0.3.\nThickness added to the stack with no layer: +3.18 ± 0.02 Å. The melt was held 3.13 Å taller, by an assumed 43.1 Å³ for each added cation with its oxygen, so this thickness mostly repeats an input.\nGap of the whole slab: 4.82 ± 0.05 eV, against 5.09 in the blank. It is r²SCAN's mean of 3.70 eV, plus the 1.12 eV that HSE06 adds in 4 of the cells.\nIn r²SCAN the highest filled state lies 95% on O, with 30% in the two unmelted outer layers. In r²SCAN the lowest empty state lies 48% on Ta, 36% on O, 13% on Hf, with 9% in the two unmelted outer layers. A state's shares are as our DFT code divides it among the atoms, and another division would give other shares.\nEnergy to take in a cation from Pr₂O₃ (space group 206, relaxed in r²SCAN in VASP) and Ta₂O₅ (space group 15, relaxed in r²SCAN in VASP): −0.07 ± 0.03 eV. It includes what the fast quench leaves in the glass.\nThe learned potential is poor for open 4f shells, so it melted La in place of Pr, and only the DFT relaxation tells the two apart. There Pr is trivalent, with its 4f electrons held in the core, so their levels are left out of the gap.\nr²SCAN's root mean square force on the melted atoms was 0.20 eV/Å before it relaxed them. The largest force left in a cell has a median of 0.10 eV/Å, and is at most 1.74.", "notes_on_the_results": {"known_limit": "Where our DFT code holds a lanthanide's 4f shell in the core, it uses pslibrary's PAW files with an added f projector. That projector was set by agreement with VASP, so a repeat in VASP isn't wholly independent. "}, "run_times": ["melt and quench of 2 cells with the learned potential PET-MAD, 64 runs (170 atoms): 3,091 to 5,997 s each on 4 vCPUs (AMD EPYC, Intel Xeon).", "r²SCAN relaxation in our DFT code, 128 runs (170 atoms): 136 to 836 s each on 16 vCPUs (AMD EPYC, Intel Xeon).", "HSE06 single point in our DFT code, 4 runs (170 atoms): 491 to 578 s each on 16 vCPUs (AMD EPYC)."]}